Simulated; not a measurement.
{"formula": "Y2PtN2", "space_group": "I4/mmm", "property": "orbital make-up of the electronic states", "method": {"name": "r²SCAN, with Löwdin's projections of the states", "program": "our DFT code", "known_error": "In our tests on 61 crystals, our DFT code and VASP agreed within 0.05 eV on a centre and 1 point on a share nine times in ten, but another choice of orbitals often changes a share by 10 to 60% of itself, and typically moves a centre by 0.1 eV, or by 0.3 for an early metal's d and 0.7 for a metal's p."}, "notes": ["Our DFT code projects the states on free atoms' orbitals, made orthogonal by Löwdin's method, and our own script averages over energy, so counts and shares are approximate.", "A shell's centre is the mean energy of the middle 80% of its filled states, over all its element's atoms, and its marks are the means around their 10% and 90% points. Its count includes its share of the bonds, so a formally empty shell has one too.", "What a shell has below the lowest energy that is counted, as in the 2s bands of N, O and F, is left out, so its count can be short.", "Energies are from the Fermi level, and states are counted down to −12 eV. A shell may have gaps between its marks, so its centre is a mean and needn't be a level. Weight in a distant band can pull a mark far out, and the centre too.", "Densities of states are of both spins, and are converged to about 5%, except beside narrow peaks and in dips. Those at the Fermi level are averaged over about 0.1 eV, so beside a steep edge they take in its tail.", "The rest of the states lies in shells that aren't named, such as most elements' outer s, or in no orbital, as between the atoms. Most metals' empty p shells aren't projected on, so their neighbours' counts and shares take in part of that weight.", "The d shell of Y is wide enough to take in part of the neighbours' states, so its weight in the filled states and at the Fermi level can be too high.", "These states are calculated without spin–orbit coupling, which would split Pt 5d."], "caution": "The crystal's structure or ground state is in some doubt; see the notes after the results.", "structure": {"cell": {"a": 3.44, "c": 12.69}, "sites": [["Y", "4e", 0, 0, 0.3458], ["Pt", "2a", 0, 0, 0], ["N", "4e", 0, 0, 0.1651]], "relaxed_in": "r²SCAN", "starting_structure": "a calculated one from the Alexandria database"}, "values": {"filled_shells": {"Y 4d": {"electrons_per_atom": 1.6, "centre_eV": -3.16, "lower_mark_eV": -5.3, "upper_mark_eV": -1.2}, "Pt 5d": {"electrons_per_atom": 8.8, "centre_eV": -3.14, "lower_mark_eV": -4.9, "upper_mark_eV": -1.1}, "N 2p": {"electrons_per_atom": 4.2, "centre_eV": -3.19, "lower_mark_eV": -5.3, "upper_mark_eV": -1.1}}, "states_at_the_fermi_level_per_eV_per_atom": 0.052, "mean_states_per_eV_per_atom_in_ranges_from_the_fermi_level": {"−1.5 to 0 eV": 0.47, "−0.3 to 0 eV": 0.065, "0 to 0.3 eV": 0.086, "0 to 1.5 eV": 0.17}, "shares_at_the_fermi_level_percent": {"N 2p": 37, "Y 4d": 26, "Pt 5d": 19, "the rest": 18}, "states_at_the_fermi_level_per_eV_per_atom_of_its_element": {"Y 4d": 0.033, "Pt 5d": 0.048, "N 2p": 0.048}}, "ground_state": {"method": "r²SCAN", "program": "our DFT code", "energy_above_hull_meV_per_atom": 0, "magnetic_order": "none"}, "notes_on_the_results": {"notes": ["Within 1.5 eV of the Fermi level the density of states, per eV and atom and averaged over about 0.1 eV, is highest (1.11) at −1.05 eV. It stays above half of that from −1.88 to −0.83 eV, which reaches beyond those 1.5 eV. Within 1.5 eV of the Fermi level it is lowest (0.041) at −0.05 eV.", "The remaining notes are on the crystal's structure and ground state.", "The ground state's bands, in r²SCAN, touch or overlap only slightly, and that functional can close a real gap.", "Spin–orbit coupling takes the ground state's density of states at the Fermi level from 0.05 to 0.07 per eV per atom."]}, "run_times": {"this_property": ["Our DFT code, r²SCAN single point with density of states (5 atoms, 11×11×11 k-mesh, 20×20×20 k-mesh for the density of states): 12 s on 16 vCPUs (AMD EPYC)."]}}